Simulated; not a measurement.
{"formula": "K3GdF6", "space_group": "P2_1/c", "property": "relaxed structure and ground state", "method": {"name": "BEEF-vdW", "program": "VASP 6.6.1", "in_general": "The crystal is relaxed with density functional theory in VASP, a plane-wave PAW code, using BEEF-vdW, a nonlocal van der Waals functional that was trained on molecules, solids and surfaces, with spin. DFT starts from a learned potential's guess (PET-MAD or PET-OMat) where that lies near the starting structure, and from the starting structure too where the guess goes far. A few collinear magnetic orders are tried wherever a moment survives, and the relaxation keeps the starting symmetry unless such an order lowers it. All this is at 0 K, for perfectly ordered crystals, without zero-point energy, spin–orbit coupling or a Hubbard U. VASP gives the energies, forces and stresses, and our own optimiser moves the atoms and the cell, with the stress corrected for the finite cutoff."}, "caution": "Some of these results are doubtful; see the notes after them.", "structure": {"cell": {"a": 6.51, "b": 6.767, "c": 11.265, "beta": 124.31}, "sites": [["K", "2a", 0, 0, 0], ["K", "4e", 0.2289, 0.0524, 0.7449], ["Gd", "2d", 0.5, 0, 0.5], ["F", "4e", 0.1666, 0.1769, 0.4481], ["F", "4e", 0.2582, 0.727, 0.4262], ["F", "4e", 0.3949, 0.0619, 0.2754]], "relaxed_in": "BEEF-vdW", "starting_structure": "a calculated one from the Materials Project", "before_relaxation": {"space_group": "P2_1/c", "cell": {"a": 6.321, "b": 6.611, "c": 10.834, "beta": 124}, "sites": [["K", "2a", 0, 0, 0], ["K", "4e", 0.2217, 0.0571, 0.7424], ["Gd", "2d", 0.5, 0, 0.5], ["F", "4e", 0.1635, 0.1791, 0.448], ["F", "4e", 0.2471, 0.7288, 0.4207], ["F", "4e", 0.3966, 0.0674, 0.2717]]}}, "values": {"volume_Å3_per_atom": 20.5, "density_g_per_cm3": 3.15, "formation_energy_eV_per_atom": -3.455, "band_gap_eV": 4.67, "least_direct_gap_eV": 4.96, "magnetic_order": "ferromagnetic", "net_spin_moment_μB_per_formula_unit": 7.0, "largest_atomic_spin_moment_μB": 6.82}, "notes_on_the_results": {"notes": ["Relaxed K₃GdF₆: space group P2_1/c, 20 atoms in the primitive cell, 20.50 Å³ per atom, 3.15 g/cm³", "Neighbours: K1 has 6 F (2 at 2.65, 2 at 2.72 and 2 at 2.73 Å) [KF₆ octahedron, angles 83 to 97°]. K2 has 7 F at 2.70 to 3.24 Å [1 more F at 3.51 Å]. Gd has 6 F (2 at 2.25 and 4 at 2.26 Å) [GdF₆ octahedron]. F1 has 1 Gd at 2.25 Å and 4 K (2 at 2.65 to 2.73 and 2 at 3.13 to 3.24 Å). F2 has 1 Gd at 2.26 Å and 3 K (1 at 2.71, 1 at 2.73 and 1 at 3.02 Å). F3 has 1 Gd at 2.26 Å and 3 K (1 at 2.70, 1 at 2.72 and 1 at 2.77 Å). The shortest K–K distance is 3.79 Å and K–Gd 3.85 Å.", "Formation energy: −3.455 eV per atom, from bcc K (space group Im-3m), hcp Gd (space group P6_3/mmc, antiferromagnetic in BEEF-vdW, unlike the real metal) and F₂ molecules.", "Magnetism: undecided, since the lowest states are too close to rank with confidence. One has opposed spins and no net moment, and the results here are for another, which is ferromagnetic, with a net moment of 7.00 μB per formula unit (μ₀M = 0.398 T). The moments within atomic spheres, whose radii are about 0.4 of each atom's shortest bond and so grow with it, are Gd 6.82 μB.", "This is the lowest state found from eight collinear starts. On the structure relaxed from parallel spins, rougher runs with fewer k-points give the states these energies in meV per Gd, by the share of Gd–Gd pairs that are opposed: all at 6.51 Å, all at 6.57 Å and none at 6.77 Å, −1.8; all at 6.51 Å, none at 6.57 Å and none at 6.77 Å, −1.8; all at 6.51 Å, half at 6.57 Å and none at 6.77 Å, −0.2; none at 6.51 Å, half at 6.57 Å and none at 6.77 Å, −0.2; parallel, 0. The differences below zero are too small for those runs to tell, and weren't followed up. The list leaves out further states, from −0.2 up.", "Band gap (BEEF-vdW): 4.67 eV, from the top of the valence bands at Γ in the majority spin to the bottom of the conduction bands at the zone-boundary point k = (0.5, 0, 0) in the other. The least direct gap within one spin is 4.96 eV, at the zone-boundary point k = (0.5, 0, 0). Here k is in the reciprocal axes of the conventional cell."]}, "run_times": {"this_calculation": ["VASP, BEEF-vdW single point, 17 runs (spin-polarised): from 72 s (20 atoms, 12 k-points, light settings) to 31 min (40 atoms, 32 k-points) on 32 vCPUs, summing to 2.5 h.", "The learned potential PET-OMat, finite-difference Hessian to precondition DFT's relaxation (20 atoms): 10 s on 4 vCPUs (AMD EPYC).", "VASP, BEEF-vdW relaxation (20 atoms, 12 k-points, spin-polarised, 3 steps): 5.3 min on 32 vCPUs (Intel Xeon).", "VASP, BEEF-vdW single point with band energies (20 atoms, 64 k-points, bands at 121 k-points, spin-polarised): 28 min on 32 vCPUs (AMD EPYC).", "Together these used 98 vCPU-hours."]}}